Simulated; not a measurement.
{"formula": "Ba2MgH6", "space_group": "P-3m1", "property": "quasiparticle band gap", "method": {"name": "G₀W₀ from r²SCAN, without phonons or spin–orbit coupling, but for the values that name the coupling", "program": "dft", "known_error": "In our tests on 44 semiconductors without heavy atoms, none an oxide, G₀W₀ from r²SCAN missed the measured band gap by 0.15 eV on average, and was more often too wide."}, "notes": ["For the gap with spin–orbit coupling, each band edge is moved as the coupling moves it in r²SCAN.", "Excitons absorb light below this gap: by some tens of meV in a covalent semiconductor, by up to several tenths of an eV in an oxide, and by 1 to 4 eV where molecular ions or separate groups, such as NO₂⁻ or VO₄³⁻, hold them.", "The DFT code gives the quasiparticle levels, and our own scripts extrapolate them in plane waves and k-points and interpolate them onto a denser mesh of k-points.", "Coordinates of k are in the reciprocal axes of the conventional cell."], "structure": {"cell": {"a": 5.694, "c": 4.519}, "sites": [["Ba", "2d", "1/3", "2/3", 0.2672], ["Mg", "1a", 0, 0, 0], ["H", "6i", 0.171, 0.829, 0.7751]], "relaxed_in": "r²SCAN", "starting_structure": "a calculated one from the Materials Project"}, "values": {"band_gap_eV": 4.91, "gap_type": "indirect", "valence_top_at": "near k = (0.33, 0, 0.05)", "conduction_bottom_at": "K", "least_direct_gap_eV": 5.04, "least_direct_gap_at": "Γ", "numerical_error_eV": 0.06, "quasiparticle_weight_at_valence_top": 0.78, "quasiparticle_weight_at_conduction_bottom": 0.82, "gap_between_the_same_states_in_r²SCAN_eV": 3.43, "gap_between_the_same_states_with_bare_exchange_eV": 10.4, "band_gap_with_spin_orbit_eV": 4.91, "least_direct_gap_with_spin_orbit_eV": 5.01}, "ground_state": {"method": "r²SCAN", "program": "dft", "energy_above_hull_meV_per_atom": 0, "band_gap_eV": 3.42, "magnetic_order": "none"}, "notes_on_the_results": {"notes": ["On 80 k-points, with the screening and the empty bands cut off at 100 eV, G₀W₀'s gap is an unconverged 4.77 eV. Extrapolating the mesh, from 48 and 80 points, changes that by +0.01 eV. Extrapolating the basis, by runs with harder PAW files and cutoffs of up to 260 eV on a coarser mesh, and by a remainder that is fitted to higher cutoffs in small cells, changes it by +0.13 eV. An edge lies between the mesh's points, where the correction is interpolated. The numerical error is about ±0.06 eV, mostly from the basis.", "Spin–orbit coupling changes r²SCAN's gap by under 0.02 eV."]}, "run_times": {"this_property": ["G₀W₀@r²SCAN quasiparticle energies with their ground state, 6 runs (9 atoms): from 10 s (9 k-points, 306 bands, 100 eV screening cutoff) to 44 s (9 k-points, 1,226 bands, 260 eV screening cutoff) on 4 vCPUs (AMD EPYC), summing to 2.4 min.", "r²SCAN single point with band energies, 2 runs (9 atoms, 80 k-points): 5 s (bands at 2 k-points) and 8 s (bands at 20 k-points) on 4 vCPUs (AMD EPYC).", "r²SCAN+SOC single point with band energies (9 atoms, 80 k-points, with a search for the band edges over many further k-points): 4 s on 16 vCPUs (AMD EPYC).", "Together these used 12 vCPU-minutes."]}}